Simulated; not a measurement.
{"material": "amorphous Zn₆₀Mg₂₁Ga₁₁In₈ oxide", "family": "amorphous oxide semiconductors", "design": {"base": "Zn", "second": "In", "second_percent": 8, "third": "Ga", "third_percent": 11, "fourth": "Mg", "fourth_percent": 21}, "nominal_atomic_percent": {"Ga": 5.25, "In": 3.82, "Mg": 10.02, "O": 52.27, "Zn": 28.64}, "method": "One cell of this glass, which learned potentials quenched from the melt and DFT then relaxed. One cell's values scatter about the glass's. Springs kept the hot anions from pairing. So fast a quench leaves more disorder than a real glass has, and the composition may really crystallise or unmix. VASP then calculated the cells in r²SCAN+rVV10 at one k-point, without spin. A cell counts as relaxed if no force is over 0.15 eV/Å. A learned potential proposes how the ions follow a strain or a field, and directions in which it slides are pinned. That can leave one cell's modulus a fifth too high. The moduli are Voigt's averages, an upper bound. Neighbours are counted within 1.32 times the cation's usual distance to its three nearest anions, and their means are over the cations. The mean bond length averages each kind of bond's median. The formation energy is from the elements' crystals and molecules, whose runs had their own cutoff and k-meshes, with no correction. The electrons' responses are plain r²SCAN's. ε∞ is from our DFT code, by perturbation theory on a 3×3×3 mesh, with the cells as VASP had relaxed them. The ions' part of κ is VASP's, with Born charges from a finite field at one k-point. The spectrum is VASP's, of independent electrons on a 3×3×3 mesh, with the empty bands raised by HSE06's shift. Tauc's line is fitted where α is 30,000 to 200,000 per cm, and no gap is given where it ends well below the cells' lowest transitions. The index is at 633 nm, from our DFT code's ε∞, with that spectrum's dispersion.", "check_against_measurements": {"summary": "Against measurements on dense films and bulk glasses of oxides and oxynitrides, this method's mean error, and its root-mean-square error in a change, were: density 1% low and 5% (45 cases); Young's modulus 18% low and 21% (29 cases); index 1% high and 3% (34 cases); dielectric constant κ 3% low and 37% (76 cases); Tauc gap 13% low and 23% (31 cases, and 1 with no value). Over amorphous materials of all sorts, they were 1% high and 2% for 50 bond lengths, and 1% high and 13% for 53 coordination numbers. No formation energy or thermal conductivity was compared. Those cases had ε∞ from VASP's finite field at one k-point, so the index and κ with our DFT code's ε∞ haven't been compared with measurements.", "properties": {"density": {"bar": "met", "least_change_taken_as_resolved": "12%"}, "Young's modulus": {"bar": "missed, with an error in a change of 21% (23% among films), against a bar of 11% and 64% for predicting no change", "least_change_taken_as_resolved": "26%"}, "refractive index": {"bar": "missed, with an error in a change of 4.1% among films, against a bar of 3.5% and 19% for predicting no change", "least_change_taken_as_resolved": "7%"}, "dielectric constant κ": {"bar": "missed, with an error in a change of 37% (45% among films), against a bar of 15% and 90% for predicting no change", "least_change_taken_as_resolved": "57%"}, "mean bond length": {"bar": "missed, with an error in a change of 2.7% among films, against a bar of 2% and 22% for predicting no change", "least_change_taken_as_resolved": "4%"}, "mean coordination number": {"bar": "missed, with an error in a change of 13% (15% among films), against a bar of 10% and 69% for predicting no change", "least_change_taken_as_resolved": "17%"}}}, "atoms_in_the_cell": {"Ga": 5, "In": 3, "Mg": 10, "O": 51, "Zn": 29}, "density_g_per_cm3": 5.04, "youngs_modulus_gpa": 95.707, "mean_coordination": 4.234, "mean_bond_length_angstrom": 1.978, "formation_energy_ev_per_atom": -1.886, "static_dielectric_constant": 12.565, "refractive_index": 2.003, "bulk_modulus_gpa": 101.426, "shear_modulus_gpa": 35.639, "electronic_dielectric_constant": 3.824, "hse06_gap_between_levels_at_gamma_ev": 2.587, "failures": [], "structure_from_the_learned_potential": {"cubic_cell_side_angstrom": 10.688, "positions_angstrom": {"Ga": [[2.123, 7.773, 9.655], [7.981, 4.452, 4.739], [3.312, 2.12, 9.406], [7.636, 9.247, 2.822], [5.982, 3.173, 8.978]], "In": [[5.032, 7.976, 0.926], [4.152, 4.728, 6.835], [3.66, 8.234, 6.648]], "Mg": [[2.62, 8.534, 3.512], [7.317, 2.575, 6.593], [0.318, 10.044, 9.341], [9.399, 7.243, 8.235], [9.187, 3.993, 8.188], [10.366, 9.655, 3.606], [0.522, 2.425, 10.516], [3.64, 5.274, 10.268], [4.76, 10.442, 3.945], [3.212, 5.45, 3.123]], "O": [[4.961, 2.387, 2.277], [0.896, 2.23, 5.73], [5.463, 3.149, 7.194], [8.218, 0.888, 6.033], [3.579, 4.58, 1.408], [8.749, 8.739, 4.157], [10.232, 7.246, 6.424], [2.645, 1.064, 8.089], [1.281, 5.325, 3.794], [3.076, 10.372, 2.895], [7.703, 1.83, 0.977], [3.968, 7.211, 2.703], [4.889, 9.677, 7.744], [8.527, 4.163, 6.415], [1.805, 2.584, 3.238], [3.791, 7.212, 10.165], [2.36, 1.706, 0.262], [6.535, 0.013, 3.13], [0.833, 10.27, 4.999], [8.77, 9.524, 1.384], [6.618, 7.653, 10.068], [10.391, 3.742, 0.976], [7.459, 10.429, 9.164], [3.895, 4.352, 4.702], [10.412, 10.572, 7.547], [8.952, 5.599, 9.277], [9.893, 8.439, 9.699], [9.144, 4.274, 3.339], [5.627, 4.648, 9.978], [4.787, 8.777, 4.92], [7.182, 4.964, 1.377], [9.648, 6.649, 1.503], [0.222, 3.148, 8.698], [2.027, 4.956, 6.641], [1.338, 6.04, 9.827], [10.154, 0.824, 10.434], [6.866, 2.925, 4.58], [7.857, 8.219, 7.321], [4.867, 6.625, 7.243], [9.551, 0.845, 3.385], [3.229, 3.907, 8.909], [1.963, 8.487, 7.973], [0.808, 8.387, 2.645], [5.098, 1.733, 9.753], [7.747, 2.731, 8.644], [6.616, 7.799, 2.335], [1.622, 9.268, 10.686], [2.17, 7.801, 5.268], [4.889, 10.093, 0.568], [4.059, 1.178, 5.108], [7.288, 6.189, 4.455]], "Zn": [[5.568, 7.302, 4.017], [2.855, 10.438, 0.978], [1.044, 6.308, 5.669], [0.249, 6.577, 2.893], [8.48, 3.517, 1.594], [7.241, 5.772, 10.22], [4.081, 0.582, 6.899], [10.122, 0.98, 5.469], [8.379, 10.162, 7.382], [5.952, 0.96, 1.385], [2.108, 0.913, 4.303], [1.961, 3.659, 5.052], [0.853, 1.637, 7.545], [5.502, 4.053, 1.35], [10.325, 5.507, 0.044], [4.949, 2.766, 4.267], [0.695, 8.997, 6.484], [7.758, 1.231, 4.103], [8.088, 8.941, 10.28], [8.004, 6.308, 2.518], [8.35, 1.334, 9.802], [0.234, 3.635, 2.928], [1.432, 4.638, 8.434], [5.501, 10.465, 9.4], [10.528, 8.44, 0.911], [6.127, 7.851, 8.124], [9.333, 0.74, 1.503], [3.063, 2.705, 1.814], [8.407, 7.504, 5.575]]}}, "structure_relaxed_by_dft": {"cubic_cell_side_angstrom": 10.632, "positions_angstrom": {"Ga": [[2.121, 7.731, 9.606], [7.926, 4.444, 4.719], [3.295, 2.091, 9.369], [7.598, 9.202, 2.806], [5.954, 3.133, 8.942]], "In": [[5.009, 7.924, 0.929], [4.141, 4.688, 6.812], [3.648, 8.208, 6.608]], "Mg": [[2.61, 8.485, 3.478], [7.266, 2.549, 6.552], [0.351, 9.978, 9.27], [9.352, 7.194, 8.186], [9.142, 3.963, 8.148], [10.322, 9.616, 3.583], [0.521, 2.408, 10.475], [3.601, 5.249, 10.206], [4.741, 10.4, 3.924], [3.186, 5.422, 3.11]], "O": [[4.938, 2.374, 2.257], [0.828, 2.282, 5.729], [5.402, 3.059, 7.155], [8.153, 0.876, 5.985], [3.542, 4.561, 1.396], [8.72, 8.691, 4.138], [10.178, 7.195, 6.389], [2.618, 1.025, 8.06], [1.272, 5.289, 3.778], [3.069, 10.314, 2.881], [7.673, 1.824, 0.957], [3.938, 7.173, 2.687], [4.869, 9.64, 7.687], [8.469, 4.148, 6.396], [1.793, 2.559, 3.236], [3.799, 7.175, 10.091], [2.331, 1.682, 0.276], [6.496, 0.025, 3.096], [0.828, 10.242, 4.979], [8.74, 9.482, 1.371], [6.587, 7.613, 10.03], [10.342, 3.712, 0.988], [7.414, 10.371, 9.111], [3.89, 4.358, 4.679], [10.341, 10.519, 7.506], [8.914, 5.564, 9.226], [9.862, 8.384, 9.628], [9.098, 4.296, 3.322], [5.59, 4.628, 9.913], [4.782, 8.748, 4.898], [7.133, 4.942, 1.379], [9.592, 6.624, 1.486], [0.214, 3.13, 8.676], [2.032, 4.949, 6.616], [1.354, 5.993, 9.801], [10.127, 0.801, 10.365], [6.827, 2.917, 4.551], [7.815, 8.162, 7.293], [4.846, 6.586, 7.193], [9.518, 0.864, 3.361], [3.211, 3.873, 8.857], [1.952, 8.458, 7.928], [0.807, 8.347, 2.632], [5.078, 1.706, 9.755], [7.713, 2.702, 8.583], [6.58, 7.754, 2.325], [1.619, 9.218, 0.007], [2.16, 7.779, 5.233], [4.855, 10.023, 0.569], [4.022, 1.191, 5.072], [7.214, 6.17, 4.447]], "Zn": [[5.532, 7.25, 4.007], [2.839, 10.393, 0.973], [1.041, 6.272, 5.621], [0.22, 6.548, 2.901], [8.428, 3.501, 1.589], [7.211, 5.742, 10.169], [4.082, 0.62, 6.864], [10.052, 0.997, 5.431], [8.32, 10.097, 7.33], [5.918, 0.96, 1.337], [2.102, 0.9, 4.271], [1.961, 3.637, 5.042], [0.834, 1.625, 7.515], [5.461, 4.031, 1.324], [10.274, 5.473, 0.053], [4.918, 2.767, 4.228], [0.688, 8.947, 6.439], [7.709, 1.239, 4.053], [8.06, 8.889, 10.221], [7.963, 6.281, 2.51], [8.335, 1.314, 9.734], [0.225, 3.603, 2.938], [1.413, 4.615, 8.386], [5.465, 10.382, 9.354], [10.486, 8.397, 0.894], [6.096, 7.782, 8.098], [9.312, 0.746, 1.483], [3.045, 2.688, 1.808], [8.353, 7.456, 5.55]]}}, "run_times": ["r²SCAN response to a field in our DFT code, 4 runs (96 to 103 atoms): 24 to 29 s each on one H100."]}